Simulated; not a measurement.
{"formula": "LaVNiP2", "space_group": "I-4m2", "property": "magnetic ground state among collinear orders", "method": {"name": "r²SCAN", "program": "dft", "known_error": "On metals of V to Ni other than oxides and halides in our tests, it told rightly whether a magnet has a net moment or is an antiferromagnet in 82 of 96, made strong magnets' net moments 14% too large on average, and gave moments to 13 of 22 that have no magnetic order. Its competing phases and elements may have used any of our builds. Put on one zero, their energies agreed within 0.13 meV per atom in nine of ten, but about one magnetic run in fifty ended in another state."}, "notes": ["The moments are spins alone, and a site's is that within a sphere whose radius is about 0.4 of its atom's shortest bond.", "The polarisation is averaged over about 0.1 eV.", "Moments that are too large can reverse the polarisation's sign, as they do in iron.", "In our tests r²SCAN made most magnetic metals' net moments too large, a few by over half. A weak moment can be several times too large, and even a large one may not be real."], "caution": "Some of these results are doubtful; see the notes after them.", "values": {"magnetic_order": "ferromagnetic", "kind_of_order_is_decided_in_this_method": true, "net_moment_μB_per_formula_unit": 1.98, "magnetisation_T": 0.27, "site_moments_μB": {"La": 0.17, "V": 1.41, "Ni": -0.04, "P": -0.05}, "spin_polarisation_at_fermi_level_percent": 68, "list_of_orders": [{"order": "parallel spins", "energy_meV_per_magnetic_atom": 0}, {"order": "spins opposed in none of the V–V pairs at 3.85 Å and half at 6.47 Å", "energy_meV_per_magnetic_atom": 16.0}, {"order": "spins opposed in none of the V–V pairs at 3.85 Å and all at 6.47 Å", "energy_meV_per_magnetic_atom": 35}, {"order": "spins opposed in half of the V–V pairs at 3.85 Å and half at 6.47 Å", "energy_meV_per_magnetic_atom": 176}, {"order": "spins opposed in all of the V–V pairs at 3.85 Å and half at 6.47 Å (0.7 μB on V)", "energy_meV_per_magnetic_atom": 240}]}, "structure": {"cell": {"a": 3.852, "c": 11.727}, "sites": [["La", "2a", 0, 0, 0], ["V", "2c", 0, 0.5, 0.25], ["Ni", "2d", 0, 0.5, 0.75], ["P", "4e", 0, 0, 0.3592]], "relaxed_in": "r²SCAN", "starting_structure": "a calculated one from the Alexandria database"}, "ground_state": {"method": "r²SCAN", "program": "dft", "energy_above_hull_meV_per_atom": 103}, "notes_on_the_results": {"notes": ["By their coarse meshes of k-points, the list's energies can be several meV off.", "This is the lowest state found from six collinear starts. The list's distances and energies, per V, are from rougher runs with fewer k-points, on the structure relaxed from parallel spins. With the two compared states relaxed and with the full k-points, the best other state of short period (spins opposed in none of the pairs at 3.85 Å and all at 6.47 Å) lies 33 meV per V higher. An order that turns over less often, as with two layers up and two down, or unevenly, as with one spin in four, lies closer to parallel spins, at +15.7 meV per V with the full k-points, but isn't counted as the best other state. The list leaves out the state without moments, which lies at +254."]}}